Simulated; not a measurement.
{"formula": "CsKNbCl6", "space_group": "P-31c", "property": "magnetic ordering temperature, exchange couplings and magnons", "method": {"name": "r²SCAN+rVV10 fit to collinear orders' energies, with a classical Monte Carlo", "program": "The DFT code and UppASD 6.0.2", "known_error": "On insulators in our tests, it came within a quarter of the measured ordering temperature for 8 of 17, and was mostly too high."}, "notes": ["These values belong to the calculated collinear order, which may well not be the real one, and another order would have others.", "The couplings are from the energies of collinear orders, with the relaxed crystal held. 9 runs were made, in cells of up to 36 atoms. The k-meshes have 16 to 48 points. The order's distortion, which is averaged out of the structure, is left out of these runs too. It lowers the calculated order, so the model can understate that order's stability and its ordering temperature.", "The Curie–Weiss temperature is much rougher than an ordering temperature, and can have the wrong sign where couplings compete.", "With the same couplings, quantum spins S would have mean-field and Curie–Weiss temperatures (S + 1)/S times as large as these classical ones.", "The remaining notes are on the crystal's structure and ground state.", "Without a U, the gap in r²SCAN+rVV10 of a compound with moments on an open d shell can be several times too narrow.", "r²SCAN+rVV10 can choose the wrong magnetic order, or give one to a crystal that really has none."], "caution": "Some of these results are doubtful; see the notes after them.", "values": {"curie_temperature_K": null}, "structure": {"cell": {"a": 7.582, "c": 12.627}, "sites": [["Cs", "2b", 0, 0, 0], ["K", "2c", "1/3", "2/3", 0.25], ["Nb", "2d", "2/3", "1/3", 0.25], ["Cl", "12i", 0.0669, 0.4135, 0.6379]], "relaxed_in": "r²SCAN+rVV10", "starting_structure": "a calculated one from the Alexandria database"}, "ground_state": {"method": "r²SCAN+rVV10", "program": "dft", "energy_above_hull_meV_per_atom": 92, "magnetic_order": "ferromagnetic", "kind_of_order_is_decided_in_this_method": false}, "notes_on_the_results": {"notes": ["Those differ slightly, which adds to the error of any difference between the runs, and can by itself fail a check.", "The fit is too poor for any of the figures below to be given as a value. Such a misfit comes from couplings of more than two spins, from orbitals that are filled differently in different orders, or from longer couplings than could be fitted.", "They are fitted to E = −Σ J e·e over pairs of unit vectors, so a positive J favours parallel spins. There are 2 couplings, out to 7.7 Å, which take in those of longer bonds. Of the couplings, 1 is too small to tell from none, and taken as none. The fit misses the energies by 3.8 meV per spin, where those energies span 8.9 meV per spin. The spins are Nb 1.0 μB, by the orders' net moments.", "The chief couplings in meV, each with the first atom's number of such neighbours: Nb–Nb +0.57 (6 at 7.68 Å).", "All of one atom's couplings add up to: Nb +3.40 meV.", "In the model this order is stable against every small turn, so no spiral, canting or other order lies lower.", "In a classical Monte Carlo (UppASD) it orders at 9.5 K, against 13 K in mean field. The Curie–Weiss temperature is +13 K for these classical spins.", "Magnons, by UppASD's linear spin-wave theory without anisotropy: their band is 14 meV wide, and the stiffness D of ħω = Dq² is 52 meV Å², the geometric mean of three principal values that run from 33 to 140. That is an exchange stiffness A of 0.07 pJ/m.", "The remaining notes are on the crystal's structure and ground state.", "The magnetic order is undecided, since the lowest states are too close to rank with confidence. The spins lie 7.6 Å or more apart and hardly couple, so they would be paramagnetic at all but the lowest temperatures.", "The gap depends on the order: in r²SCAN+rVV10 and on the same k-points, another state, with opposed spins and no net moment, has a gap that is 0.09 eV wider.", "A distortion to a lower symmetry strains the crystal by up to 0.3% and shifts atoms by up to 0.05 Å, which is averaged out in the structure that is given."]}, "run_times": {"this_property": ["r²SCAN+rVV10 single point, 4 runs (spin-polarised): from 26 s (18 atoms, 48 k-points) to 77 s (36 atoms, 32 k-points) on 16 vCPUs (Intel Xeon), summing to 3.7 min.", "r²SCAN+rVV10 single point, 5 runs (36 atoms, 16 k-points, spin-polarised): 18 to 45 s each on 16 vCPUs (Intel Xeon), summing to 2.8 min.", "UppASD, classical Heisenberg Monte Carlo temperature scan with the model's ground state and spin waves (2 spins and 6 couplings per cell, supercells of some thousands of spins): 17 s on 16 vCPUs (Intel Xeon).", "Together these used 1.8 vCPU-hours."]}}